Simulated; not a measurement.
{"formula": "In4GaSn", "space_group": "C2/m", "property": "Bader charges", "method": {"name": "r²SCAN, with Bader's analysis of the density", "program": "our DFT code", "known_error": "In our tests on over 100 crystals, our DFT code's and VASP's mean charges of an element differed by 0.01 e in the median, and by about 0.3 e at most, in perchlorates, where our DFT code's match a calculation with all the electrons."}, "notes": ["Sites are numbered by element in the order of the structure's list, and are given only where an element's atoms differ by 0.05 e or more.", "A Bader charge is not an oxidation state: in a salt it's usually smaller, and in an alloy it also counts how the atoms share the space.", "Our own script averages the atoms' charges, and gives any maximum of the density on a bond between two like atoms of a non-metal or metalloid to those atoms.", "Electrons between the atoms, as in an electride, count as an atom's unless the density has a maximum there.", "The values leave out spin–orbit coupling.", "The remaining notes are on the crystal's structure and ground state.", "r²SCAN puts grey tin, the reference for Sn, about 0.1 eV per atom too far below white tin, the metal (against the real difference in Mehl et al., arXiv:2010.07168). So a metal's formation energy can be about 0.1 eV too high for each Sn atom, as our fit to measured intermetallics also finds, with a wide scatter. That changes its energy above the hull only where elemental Sn is a competing phase."], "caution": "The crystal's structure or ground state is in some doubt; see the notes after the results.", "structure": {"cell": {"a": 14.818, "b": 9.577, "c": 4.568, "beta": 101.21}, "sites": [["In", "4g", 0, 0.2256, 0], ["In", "4i", 0.2791, 0, 0.8324], ["In", "8j", 0.1554, 0.2718, 0.6408], ["Ga", "4i", 0.4581, 0, 0.7167], ["Sn", "4i", 0.1402, 0, 0.221]], "relaxed_in": "r²SCAN", "starting_structure": "a calculated one from the Alexandria database"}, "values": {"mean_charges_e": {"In": 0.07, "Ga": -0.13, "Sn": -0.14}, "charges_of_unlike_sites_e": {"In1": 0.08, "In2": 0.0, "In3": 0.1}, "mean_basin_volumes_Å3": {"In": 26.8, "Ga": 20.3, "Sn": 31.5}}, "ground_state": {"method": "r²SCAN", "program": "our DFT code", "energy_above_hull_meV_per_atom": 71, "magnetic_order": "none"}, "notes_on_the_results": {"notes": ["The remaining notes are on the crystal's structure and ground state.", "The crystal's relaxation moved far from the starting structure."]}, "run_times": {"this_property": ["Our DFT code, r²SCAN single point with Bader charges (12 atoms, 288 k-points): 30 s on 16 vCPUs (Intel Xeon)."]}}